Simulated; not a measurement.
{"formula": "Mg9In2Al", "space_group": "P4/mmm", "property": "orbital make-up of the electronic states", "method": {"name": "r²SCAN, with Löwdin's projections of the states", "program": "our DFT code", "known_error": "In our tests on 61 crystals, our DFT code and VASP agreed within 0.05 eV on a centre and 1 point on a share nine times in ten, but another choice of orbitals often changes a share by 10 to 60% of itself, and typically moves a centre by 0.1 eV, or by 0.3 for an early metal's d and 0.7 for a metal's p."}, "notes": ["Our DFT code projects the states on free atoms' orbitals, made orthogonal by Löwdin's method, and our own script averages over energy, so counts and shares are approximate.", "A shell's centre is the mean energy of the middle 80% of its filled states, over all its element's atoms, and its marks are the means around their 10% and 90% points. Its count includes its share of the bonds, so a formally empty shell has one too.", "Energies are from the Fermi level, and states are counted down to −17 eV. A shell may have gaps between its marks, so its centre is a mean and needn't be a level. Weight in a distant band can pull a mark far out, and the centre too.", "Densities of states are of both spins, and are converged to about 5%, except beside narrow peaks and in dips. Those at the Fermi level are averaged over about 0.1 eV, so beside a steep edge they take in its tail.", "These states are calculated without spin–orbit coupling, which would split In 5p."], "caution": "Some of these results are doubtful; see the notes after them.", "structure": {"cell": {"a": 4.423, "c": 13.31}, "sites": [["Mg", "1a", 0, 0, 0], ["Mg", "2e", 0, 0.5, 0.5], ["Mg", "2g", 0, 0, 0.3308], ["Mg", "4i", 0, 0.5, 0.1605], ["In", "2h", 0.5, 0.5, 0.331], ["Al", "1c", 0.5, 0.5, 0]], "relaxed_in": "r²SCAN", "starting_structure": "a calculated one from the Alexandria database"}, "values": {"filled_shells": {"In 5s": {"electrons_per_atom": 1.7, "centre_eV": -5.61, "lower_mark_eV": -7.7, "upper_mark_eV": -1.9}, "In 5p": {"electrons_per_atom": 3.5, "centre_eV": -2.51, "lower_mark_eV": -5.3, "upper_mark_eV": -0.5}, "Al 3p": {"electrons_per_atom": 3.5, "centre_eV": -2.42, "lower_mark_eV": -5.1, "upper_mark_eV": -0.5}}, "states_at_the_fermi_level_per_eV_per_atom": 0.35, "mean_states_per_eV_per_atom_in_ranges_from_the_fermi_level": {"−1.5 to 0 eV": 0.38, "−0.3 to 0 eV": 0.36, "0 to 0.3 eV": 0.4, "0 to 1.5 eV": 0.37}, "shares_at_the_fermi_level_percent": {"In 5p": 29, "Al 3p": 14, "In 5s": 3, "the rest": 54}, "states_at_the_fermi_level_per_eV_per_atom_of_its_element": {"In 5s": 0.056, "In 5p": 0.6, "Al 3p": 0.61}}, "ground_state": {"method": "r²SCAN", "program": "our DFT code", "energy_above_hull_meV_per_atom": 9, "magnetic_order": "none"}, "notes_on_the_results": {"notes": ["Within 1.5 eV of the Fermi level the density of states, per eV and atom and averaged over about 0.1 eV, is highest (0.43) at +0.85 eV. Within 1.5 eV of the Fermi level it is lowest (0.30) at +1.25 eV.", "The rest of the states lies in shells that aren't named, such as most elements' outer s, or in no orbital, as between the atoms. At the Fermi level it is so large that the named shells are a poor description. Most metals' empty p shells aren't projected on, so their neighbours' counts and shares take in part of that weight."]}, "run_times": {"this_property": ["Our DFT code, r²SCAN single point with density of states (12 atoms, 192 k-points, 1,125-point k-mesh for the density of states): 15 s on 16 vCPUs (AMD EPYC)."]}}